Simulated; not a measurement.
{"material": "amorphous Zr₉₃Hf₇ oxide", "nominal_atomic_percent": {"Hf": 2.33, "O": 66.67, "Zr": 31.0}, "how_its_cells_were_made": "The learned potential PET-MAD-S 1.6 cooled 6 melts of about 100 atoms (starting temperature 3700 to 4400 K) at 81 to 97 K/ps, with its pressure corrected to DFT's, to 45% of their starting temperature, and then to 300 K in a few ps. VASP, in r²SCAN+rVV10 without spin, then relaxed each glass's atoms and volume at 0 K. Springs kept the hot anions from pairing. So fast a quench leaves more disorder than a real glass has, and the composition may really crystallise or unmix.", "cell": "Number 3 of 6. One cell's values scatter about the glass's.", "atoms_in_the_cell": {"Hf": 2, "O": 66, "Zr": 31}, "structure": {"method": "A learned potential's quench, last relaxed in r²SCAN+rVV10 by our DFT code.", "cubic_cell_side_angstrom": 10.675, "positions_angstrom": {"Hf": [[10.19, 1.17, 5.79], [0.62, 2.51, 1.68]], "O": [[3.82, 1.84, 6.8], [0.46, 6.97, 8.07], [2.31, 6.01, 2.31], [8.91, 7.9, 5.66], [8.29, 2.63, 9.11], [8.61, 8.34, 8.07], [6.2, 1.89, 7.21], [3.46, 10.62, 5.04], [3.23, 1.54, 9.29], [2.25, 4.75, 4.55], [1.49, 9.18, 0.28], [6.98, 3.73, 1.0], [6.15, 9.95, 0.33], [0.53, 1.41, 10.5], [1.19, 7.07, 5.07], [3.11, 4.02, 9.28], [9.97, 5.74, 1.22], [4.29, 7.57, 3.36], [9.35, 10.54, 7.09], [9.31, 0.61, 3.99], [1.79, 3.66, 0.65], [7.07, 10.26, 5.55], [5.07, 4.23, 6.95], [7.88, 4.11, 4.26], [8.55, 2.3, 6.34], [1.32, 0.75, 2.45], [5.85, 1.76, 9.84], [5.34, 10.13, 3.2], [6.24, 7.47, 8.48], [7.44, 8.73, 2.87], [5.24, 4.18, 4.29], [0.37, 9.94, 5.33], [8.48, 0.12, 9.86], [6.53, 10.09, 8.08], [4.42, 4.53, 1.83], [4.92, 8.9, 6.26], [3.71, 6.47, 5.76], [2.06, 8.59, 6.92], [3.18, 6.55, 8.26], [9.3, 6.18, 3.6], [3.77, 9.46, 9.2], [1.72, 6.68, 10.53], [0.1, 2.21, 7.66], [2.23, 9.18, 3.37], [2.04, 3.96, 7.07], [6.04, 1.66, 4.54], [4.17, 7.13, 0.73], [8.48, 5.44, 9.48], [3.75, 9.62, 1.35], [0.02, 3.91, 3.04], [10.22, 5.15, 6.29], [9.33, 2.66, 1.25], [6.97, 1.49, 2.16], [0.49, 9.55, 8.69], [6.54, 6.67, 5.9], [1.1, 1.96, 4.97], [0.25, 7.87, 2.57], [7.71, 4.63, 6.92], [4.25, 1.48, 1.44], [9.58, 9.91, 1.7], [3.55, 2.28, 3.63], [6.92, 7.58, 0.45], [9.41, 8.08, 10.55], [5.29, 4.97, 9.54], [0.19, 4.39, 9.16], [7.48, 5.94, 1.96]], "Zr": [[10.43, 8.71, 6.92], [2.69, 2.87, 5.45], [3.94, 5.6, 3.7], [7.32, 0.05, 3.58], [7.66, 1.86, 0.28], [8.68, 4.36, 2.41], [10.36, 6.22, 9.96], [6.58, 3.34, 5.72], [3.26, 5.21, 0.22], [2.43, 7.98, 1.6], [9.39, 3.83, 7.81], [2.22, 8.32, 8.99], [7.9, 0.96, 7.94], [5.03, 6.2, 7.46], [5.14, 0.3, 6.13], [7.1, 8.49, 6.62], [0.66, 5.85, 3.5], [8.48, 5.89, 5.45], [7.39, 8.84, 9.62], [4.67, 2.89, 8.52], [1.49, 2.74, 9.15], [0.21, 9.91, 3.29], [8.89, 7.6, 1.87], [5.3, 2.8, 2.6], [4.41, 0.23, 10.42], [1.72, 5.89, 6.72], [3.4, 0.3, 2.99], [5.54, 8.53, 1.83], [3.13, 8.52, 5.25], [6.86, 5.55, 10.61], [10.47, 10.16, 10.48]]}}, "density": {"method": "The volume that VASP's r²SCAN+rVV10 gave after the learned potential's quench.", "known_error": "It was 4% from the measured density (root mean square) in 45 oxide glasses and dense films.", "g_per_cm3": 5.79}, "thermal_conductivity": {"method": "Calculated by the harmonic theory of Allen and Feldman, in r²SCAN+rVV10 without spin, by our plane-wave PAW DFT code. That relaxed the cell's atoms again at its volume, to 0.003 eV/Å, and found its force constants by perturbation theory, at 500 eV and Γ. They were interpolated to 4×4×4 wavevectors, with the long-ranged forces of the Born charges. A mode's diffusivity sums its couplings to the others by the heat flux, and we gave that sum's delta function a Gaussian's standard deviation of 1.2 meV, which is four spacings of the lower half of the modes. The modes have Bose–Einstein statistics, and the structure is frozen at every temperature. Anharmonicity, the long free paths of sound waves, any electrons' heat and a film's interfaces are left out.", "known_error": "It usually reads low, and it failed its check on films. For about 55 bulk oxide glasses at room temperature, it gave a median 0.8 of the measured value, and 0.65 to 1.1 for eight in ten. About a quarter of those were measured as diffusivities, which we multiplied by our own heat capacities. For 19 oxide and nitride films the median was 0.8 too, but that range was 0.5 to 1.6, and it predicted the changes between one laboratory's films no better than assuming none. In–Zn and In–Ga–Zn oxides read 0.45 to 0.75, and no oxide of Hf or Zr could be checked. Other temperatures are nearly unchecked, and the cold values can be much lower still, as Si₃N₄'s was at 100 K.", "at_300_k_w_per_m_k": 1.05, "along_x_y_and_z_at_300_k_w_per_m_k": [1.05, 1.07, 1.01], "by_temperature_w_per_m_k": {"100 K": 0.49, "150 K": 0.707, "200 K": 0.862, "250 K": 0.97, "300 K": 1.05, "400 K": 1.14, "500 K": 1.19, "600 K": 1.22}}, "dielectric_response": {"method": "Perturbation theory in r²SCAN+rVV10 by our DFT code, on a shifted 2×2×2 mesh, with the ions' part from the harmonic modes at Γ. One soft mode can dominate that part in a cell.", "known_error": "These weren't themselves checked against measurements. In 356 oxide cells both constants were a median 2% above those of a method in VASP, whose static constant erred by about 25% against measured oxides. That one was 1.6 to 1.8 times too high for five of nine films with much La or Zr, and only 0.4 to 0.6 of the four highest measured constants, those of Nb₂O₅, SrTa₂O₆, LaLuO₃ and a bismuth borate.", "electronic_dielectric_constant": 4.77, "static_dielectric_constant": 23.1, "mean_born_charges_e": {"Hf": 5.03, "O": -2.6, "Zr": 5.21}}, "run_times": ["r²SCAN+rVV10 relaxation, perturbation theory with a field and Allen–Feldman sums in our DFT code (99 atoms): 531 s on 16 vCPUs (AMD EPYC)."]}